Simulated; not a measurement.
{"formula": "Rb3NiO2", "space_group": "P4_2/mnm", "property": "band gap", "method": {"name": "HSE06, without phonons or spin–orbit coupling", "program": "dft", "known_error": "In our tests on 44 magnetic insulators of 3d metals, HSE06 missed the measured gap, mostly an edge of absorption, by 0.7 eV on average, and was usually too wide."}, "notes": ["The least direct gap is taken within one spin.", "HSE06's band edges were sought on its k-mesh, at points where the ground state's bands lie at or near their edges, and where its own levels pointed to a narrower gap. So a place that symmetry doesn't fix is usually taken from those bands, and is only rough.", "Coordinates of k are in the reciprocal axes of the conventional cell.", "The remaining notes are on the crystal's structure and ground state.", "r²SCAN+rVV10 can choose the wrong magnetic order, or give one to a crystal that really has none."], "caution": "The crystal's structure or ground state is in some doubt; see the notes after the results.", "values": {"band_gap_eV": 2.46, "gap_type": "between opposite spins", "valence_top_at": "Γ", "conduction_bottom_at": "Γ", "least_direct_gap_eV": 2.8, "least_direct_gap_at": "near k = (0.25, 0.25, 0)", "sizes_of_the_largest_moments_within_atomic_spheres_μB": {"Ni": 0.9}}, "structure": {"cell": {"a": 6.265, "c": 7.146}, "sites": [["Rb", "2a", 0, 0, 0], ["Rb", "4d", 0, 0.5, 0.25], ["Ni", "2b", 0, 0, 0.5], ["O", "4f", 0.3023, 0.3023, 0]], "relaxed_in": "r²SCAN+rVV10", "starting_structure": "a calculated one from the Materials Project"}, "ground_state": {"method": "r²SCAN+rVV10", "program": "dft", "energy_above_hull_meV_per_atom": 0, "band_gap_eV": 0.72, "magnetic_order": "ferromagnetic", "kind_of_order_is_decided_in_this_method": false}, "notes_on_the_results": {"notes": ["The valence top is in the minority spin, and the conduction bottom in the other.", "The remaining notes are on the crystal's structure and ground state.", "The magnetic order is undecided, since the lowest states are too close to rank with confidence.", "The gap depends on the order: in r²SCAN+rVV10 and on the same k-points, another state, with opposed spins and no net moment, has a gap that is 0.15 eV wider."]}, "run_times": {"this_property": ["HSE06 single point (12 atoms, 32 k-points, spin-polarised): 23 s on 16 vCPUs (AMD EPYC).", "HSE06 single point with band energies (12 atoms, 32 k-points, bands at 1 k-point, spin-polarised): 33 s on 16 vCPUs (AMD EPYC).", "Together these used 15 vCPU-minutes."]}}